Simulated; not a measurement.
{"film": "TiSi", "face": "TiSi(210)", "precursor": "TiI4", "co_reactants": ["SiH3N(CH3)2"], "about": "A calculated cycle of thermal atomic layer deposition (ALD), in growth on one face of the film itself, so it says nothing of nucleation on another material. Its values are calculated, and use a measurement only where they say so. The precursor and the process may never have been tried, and volatility wasn't calculated. * marks an adsorbed species, (g) a gas and (s) a solid. Formulas show which atoms are joined, and no multiple bonds.", "caveat": "In rev-vdW-DF2's tests of this slab with Cl, CO and an adatom, a finer k-mesh than the energies' moved an energy of adsorption by up to 0.005 eV (0.3%), a wider cell (where the site was the same) by 0.006 eV (0.4%), and more held layers by 0.03 eV (1.6%), where the percentages are of those energies' mean size.", "series": ["Thermal ALD on TiSi(210) with SiH3N(CH3)2, in which the metal's precursor changes", "Thermal ALD on TiSi(210) from TiI4, in which the co-reactant changes", "Thermal ALD from TiI4 and SiH3N(CH3)2, in which the film or its face changes"], "conditions": "TiI4 at 10 Pa for 2 s, then SiH3N(CH3)2 at 100 Pa for 10 s, each followed by 5 s in vacuum.", "method": {"slab": "The slab was cut from the crystal at rev-vdW-DF2's lattice (a = 6.520, b = 3.632, c = 4.994 Å), and is 8.2 Å thick, with its lowest 56% of atoms held and Si outermost. In rev-vdW-DF2 it had the lowest surface energy of 38 endings of 9 low-index faces that aren't polar, each in its smallest cell, at chemical potentials midway between those of the film's equilibria with its two neighbouring solids.", "dft": "Plane-wave PAW DFT in our DFT code. Each adsorbed fragment and each step was calculated alone on a slab about 11 to 14 Å wide. Learned potentials proposed poses and paths, and rev-vdW-DF2 gave the structures and the adsorbates' harmonic vibrations. r²SCAN+rVV10, optB88-vdW and RPBE are single points on those. optB88-vdW is close kin to rev-vdW-DF2, so their agreement shows little. RPBE has no dispersion, and can leave a molecule unbound on those structures, which acts as a false barrier to its landing, so its kinetics means little for bulky precursors.", "network": "The steps were listed by rule: the loss of each ligand, the scissions of small fragments, chosen transfers of H and of ligands, and the ways to volatile products. A step outside that list may be faster. A metal complex or silane that any of our cycles doses is taken only in the pose in which it lands, even where a step makes it on the face. Some have a form that is lower by 0.2 to about 2 eV, so such a step can be far too slow. A larger ligand breaks down only by the one or two routes that a rough search with the learned potential PET-MAD found easiest, and takes H in one order. That choice matters: for one Ru precursor, adding other cycles' carbon fragments cut the growth 7 to 600 times, and the precursor's own deposition thousands of times.", "rates": "Harmonic transition-state theory, on the adsorbates' own modes less a saddle's lowest, with those under 50 cm⁻¹ raised to that, and ideal gases with their full entropy. There's no tunnelling, and equivalent paths count once. Diffusion and a molecule's landing in its adsorbed state are assumed to have no barrier. An atom joins or leaves a solid, with no barrier, as a bare adatom. On a flat face a lone one usually lies well above the solid, so the last ligand may leave more easily at a real step or island. A metal atom can also do so with one of the face's O, as at a kink, and in a further run with one halogen. Either can give etching, which may or may not be real. Where DFT's layers of a compound film's own elements, or of Al or Zn, gather into islands, atoms also pass straight between those and the solids, which can speed etching as well as growth, though a step's values are a lone adatom's. Other atoms first have to leave theirs.", "simulation": "Our own mean-field rate equations, with 15 sites a nm² and nothing fitted to measurements, ran from the clean face for up to 100 cycles. Residues can go on building up for thousands, so even a growth that isn't marked as still changing may later fall, or stop. By-products never return, one with a metal, Si or B but no C or H leaves no faster than its vapour pressure in that functional allows (where it isn't also a reactant, and the calculated solids and 100 Pa of O2 can make it up; RPBE's is often many powers of ten above the others', and can give false etching), and the face keeps its structure. In a cycle, residues stay on top and block the face, and a solid that their chemical potentials favour is only noted. The precursor was also run by itself, on the steps that all its cycles on this face share, and once more with its metal's carbides, nitrides, oxides and phosphides free to grow and one atomic layer of the film within reach. Any carbon of its own can also become graphite, with no barrier, in a third such run, and in no other. In those three its own O, and its N except on a nitride, are crowded as its other fragments are. No other solid has a surface of its own, so the model can miss the growth of an oxide that ends a real window. The cycles ended sooner only where they repeated exactly, or were very slow to integrate. Any others are marked as still changing if their deposit varied by over 5% plus 0.005 atoms a nm² in the last 30, unless they swing. A swing's mean can depend on the time steps. The metal and each calculated compound of the film's two elements can grow, with no barrier to nucleation or to mixing, though a bare metal atom reaches a compound only through its pure solid, and one atomic layer of the earlier film can react in each cycle, or in the whole of a reactant's run by itself. Many windows rest on that depth. Si or B that nothing takes up stays adsorbed, so its dose limits itself by assumption. Bare foreign adatoms that are under 1e-20 a site name no solid, unless the face also holds islands of them, or bare carbon chains. A gas whose solids weren't calculated is assumed to have another halide's vapour pressure: TiI3 takes TiBr3's. In rev-vdW-DF2 at 300 °C, 37 pairs of one metal's like chlorides, bromides and iodides, of which at least one was under 100 Pa, differed by a mean 0.8 powers of ten (6% of the free energy of vaporisation), and Mo's and Rh's fluorides by up to 4.", "crowding": "A fragment's binding weakens as in DFT's layers of it, or of one with the same two or more atoms other than H, and steeply beyond the densest, which a small cell can make too sharp for a large ligand. Any other, and NH3, is raised by the layer's spreading pressure times its van der Waals footprint, and if it's volatile by at most its binding. Any attraction in DFT's layers is left out, unless single atoms gather into islands. A gas with a calculated vapour pressure counts as volatile above 1e-4 Pa, a sharp switch that can itself start or stop the growth. Only this cycle's own layers lend their curves, so another cycle on this face may crowd the same fragment differently. A molecule that may lie on top of the layer takes almost no room, so one that evaporates slowly can pile up past a layer. A metal complex's saddle is raised as its reactants are, and any other by the mean of its two sides. There are no hydrogen bonds between unlike species, so NH3 and H2O are hindered too much. In 5678 of our rev-vdW-DF2 calculations of a fragment or a saddle in a layer of another, made after this rule was chosen, the mean rise was 0.52 eV, and 0.80 eV by this rule, whose mean error was 0.50 eV (77% of the rises' mean size). 40% of those layers were of O, CO, Cl or F, and 75% on pure metals. A full layer can jam, since a step's products need their whole size in it, which can give a false lack of growth. Growth can be very sensitive to those sizes: making one residue 7% smaller cut one cycle's a hundredfold, and giving fragments that differ only in H their own sizes, in place of one, moved some onsets by over 200 K, in several functionals alike. The model also assumes that H crowds only H, that bare metal atoms crowd only each other, that a co-reactant's own O, N, halogen, Si, B, Al or Zn species crowd only each other (but for O beside a halide or oxide precursor), and that all the rest crowd each other. In DFT's layers those groups do crowd each other. The assumption stands in for a real layer's defects and for reactions on top of it, so the groups' amounts can add up to more than a real face holds. One further run has a single group. Where a layer was calculated in two cells, and its lone fragment binds more strongly in the wider one than in the narrower, that gain is left out, as is any smaller repulsion."}, "checks_against_measurements": ["This model missed our pass mark against published processes (70% of each outcome right, and temperatures within 50 K, better than guessing their median and 75% in order). So did an earlier version, whose cases guided its changes. It ran at its own doses, on flat faces, and is fitted to no case, but wasn't built blind to any. Growth counted, self-limited or not, at any temperature that the paper tried, unless one foreign solid stayed favoured. The figures are rev-vdW-DF2's. Its new cases are too few for a pass. Of 6 processes that grew the metal, it grew it in 3, but all of those are just old cases with one more dose. In 6 that grew an oxide or a nitride, it grew no metal, but nothing else either. For 7 precursors, its temperatures of decomposition were a mean 219 K from the published ones (42% of the absolute temperature; +162 K with its sign), or 120 K (23%; +40 K) if their carbon can become graphite, against 85 K for guessing their median. Many of the published ones are only upper bounds, and one is disputed. On the old cases, which are no test of the changes, it grew the metal in 19 of the 24 that did (RPBE in 4, and rev-vdW-DF2 in 2 if every adsorbate crowds every other), and wrongly in 3 of the 11 that didn't. It was off by 78 K (16%; +58 K) in 18 lowest reported temperatures of growth, against 47 K for guessing, and by 267 K (50%; +255 K) in 8 of decomposition, or 126 K (24%; +37 K) with graphite, against 86 K. Temperatures outside 50 to 650 °C count as those ends, and without graphite 9 of the 15 precursors didn't decompose below 650 °C. Most of the processes that grew the metal burn the ligands of Ru, Rh or Ir, and none confirms the model's growth from a chloride, or of a silicide or an aluminide.", "The model also missed our pass mark on published processes for Co, Cu, Ni, Pt, W and four nitrides, with no silicide or aluminide among them. They were listed beforehand, but the model was then changed after runs on closely related cycles, and a few weren't calculated. In rev-vdW-DF2 it grew the metal in 13 of 15 that did (7 if every adsorbate crowds every other, and 4 in RPBE), though two of those were only a Cu precursor's own decomposition. The count stayed at 13 until more of nitrogen's steps were added, which made it 14, but that came after these results had been seen, so the gain is no test. It grew the metal in just 2 of 12 more that had been set aside as poorer tests. It grew a conducting nitride in 2 of 10 that did, and only from 450 °C. Of 28 that gave an oxide, another nitride or nothing, it wrongly grew the conductor in 11 (4 with that crowding), and nothing in 14. With O₂ or O₃ as the only co-reactant, all 12 processes of Co, Cu, Ni and W really gave oxides, but it gave the metal in 7. It was off by a mean 122 K (23% of the absolute temperature; +89 K with its sign) in 11 lowest reported temperatures of growth, most of all on the nitrides, against 79 K for guessing their median. In 11 temperatures of decomposition, many only bounds and none on Cu or Ni, it was off by 264 K (51%; +264 K), or 135 K (26%; +84 K) with graphite, against 66 K. Those figures count as 650 °C the 2 that didn't grow below that, and the 7 that didn't decompose (1 with graphite).", "Against the tabulated enthalpies of 26 whole reactions of 12 precursors (halides, carbonyls and RuO₄), for each molecule of precursor, the mean absolute error was 1.57 eV (47% of the mean size) in rev-vdW-DF2, 1.59 (47%) in r²SCAN+rVV10, 1.94 (57%) in optB88-vdW and 1.76 (52%) in RPBE. Every one was too far uphill in every method, so the methods' spread doesn't show this error. VASP repeated three of them in all but RPBE, and was a further 0.05 to 0.36 eV uphill (2% to 13% of the error). In rev-vdW-DF2, 93 differences between them of over 0.3 eV (5.1 on average) were 15% off, and 95% had the right sign. So rev-vdW-DF2 missed our pass mark (0.5 eV and 15%). For 3 that burn two precursors' ligands, the mean absolute error was 5.53 eV (8.9% of the mean size) in rev-vdW-DF2, 4.46 (7.1%) in r²SCAN+rVV10, 5.67 (9.1%) in optB88-vdW and 4.88 (7.8%) in RPBE. So rev-vdW-DF2 missed our pass mark (the same).", "Against 15 barriers of small molecules on Ru, Rh, Ir and NiAl, derived from measurements (three are those of functionals that match molecular beams, one of them RPBE), the mean absolute error was 0.41 eV (46% of the mean size) in rev-vdW-DF2, 0.50 (55%) in r²SCAN+rVV10, 0.35 (39%) in optB88-vdW and 0.16 (18%) in RPBE. On average rev-vdW-DF2 put the 7 from the gas 0.56 eV (77%) too low, the 5 splittings on the surface 0.29 eV (31%) too low and the 3 recombinations 0.28 eV (22%) too high. In rev-vdW-DF2, 29 differences between them of over 0.2 eV (0.87 on average) were 58% off, and 86% had the right sign. So rev-vdW-DF2 missed our pass mark (0.2 eV and 25%, with differences under 50% off and 85% right in sign). RPBE met it. Trends between faces are barely tested. No measured case had a halogen, a precursor or a large ligand, or was on Mo or a silicide.", "Against 9 binding energies of H, O and small molecules on Ru, Rh and Ir, derived from measurements, the mean absolute error was 0.33 eV (29% of the mean size) in rev-vdW-DF2, 0.49 (43%) in r²SCAN+rVV10, 0.33 (29%) in optB88-vdW and 0.29 (25%) in RPBE. In rev-vdW-DF2, all of them were too strong. RPBE's error is mostly that of NH₃ and two alkanes, which it binds too weakly or not at all. In rev-vdW-DF2, 7 differences between them of over 0.2 eV (0.61 on average) were 25% off, and 100% had the right sign. So rev-vdW-DF2 missed our pass mark (0.2 eV and 25%, with differences under 50% off and 85% right in sign). Trends between faces are barely tested. No measured case had a halogen, a precursor or a large ligand, or was on Mo or a compound."], "this_network": {"fragments": 69, "steps": {"with a saddle": 102, "with no saddle on their lowest proposed path": 6, "with an estimated top": 2, "dropped, since a fragment of theirs falls apart by itself": 2}, "layers": 16}, "how_steps_are_given": "Each functional's list is the reaction energy and the barrier (electronic, in eV), and log10 of the rate constant per second at 200, 300 and 400 °C. All are for the bare face, and count from reactants that lie apart, so crowding changes them. A rate is the constant times each reactant's coverage, and a landing's is for one site at its dose's pressure. The bonds and the prefactor are rev-vdW-DF2's, and the prefactor goes with the electronic barrier at 300 °C. The lists of fastest steps rank only scissions, chosen transfers and desorption, and not additions or most other reverse steps, which may be faster.", "cycle": {"simulation": "rev-vdW-DF2's at 400 °C", "outcome": "no growth of TiSi, with solid C favoured", "route": "A closed route for one unit of film, which doesn't run at any useful rate. It's pieced together from the commonest steps in any of that simulation's cycles, with a preference for taking up a co-reactant and for ordinary by-products.", "net": {"reaction": "TiI4(g) + 2 SiH3N(CH3)2(g) → TiSi(s) + SiI4(g) + 2 HN(CH3)2(g) + 2 H2(g)", "electronic energy, and free energy at 200, 300 and 400 °C with each gas at 1 bar, in eV": {"rev-vdW-DF2": [0.61, -0.26, -0.45, -0.64], "r²SCAN+rVV10": [0.7, -0.17, -0.36, -0.55], "optB88-vdW": [1.02, 0.16, -0.03, -0.22], "RPBE": [0.68, -0.18, -0.37, -0.56]}, "agreement": "The functionals agree on the sign at 300 °C, where they differ by up to 0.42 eV, or 139% of its mean size.", "by_other_methods": {"about": "Enthalpy at 298 K, partly from measurement. The gases and the solid's free atoms are in each method, in Gaussians, with rev-vdW-DF2's vibrations. The atoms condense by their elements' measured enthalpies of sublimation (CRC Handbook, 2000), and a compound forms from its elements in rev-vdW-DF2. It has no spin–orbit coupling, whose lowering of a heavy atom would put deposition further downhill. No rate or simulation uses it. Against the tabulated enthalpies of 12 reductions of gaseous halides and oxides by H₂, the mean absolute error was 0.46 eV (20% of the mean size) in ωB97M-V, 0.55 (23%) in ωB97M(2) and 0.35 (15%) in CCSD(T). So ωB97M-V missed our pass mark (0.5 eV and 15%). On the 26 reactions by which the slabs' methods were checked, the mean absolute error was 0.72 eV (21% of the mean size) in ωB97M-V, 0.85 (25%) in ωB97M(2) and 0.32 (9.4%) in CCSD(T). On the 3 that burn ligands, the mean absolute error was 1.68 eV (2.7% of the mean size) in ωB97M-V, 1.68 (2.7%) in ωB97M(2) and 0.32 (2.1%) in CCSD(T) (on the 1 that gave a value). No scored case had Rh or Ir.", "enthalpy_at_25_°C_eV": {"CCSD(T)": 0.34, "ωB97M-V": -0.46, "ωB97M(2)": 0.51}}}, "doses": [{"dose": "TiI4", "sum": "TiI4(g) + 2 Si* → TiSi(s) + SiI4(g)", "steps": [{"step": "TiI4(g) → TiI4*", "rev-vdW-DF2": [-3.12, 0.0, 3.5, 3.5, 3.5], "r²SCAN+rVV10": [-3.07, 0.0, 3.5, 3.5, 3.5], "optB88-vdW": [-3.03, 0.0, 3.5, 3.5, 3.5], "RPBE": [-1.05, 0.0, 3.5, 3.5, 3.5]}, {"step": "TiI4* + Si* → TiI3* + SiI*", "rev-vdW-DF2": [0.05, 0.21, 10.0, 10.4, 10.7], "r²SCAN+rVV10": [0.02, 0.29, 9.1, 9.7, 10.1], "optB88-vdW": [0.01, 0.22, 9.9, 10.3, 10.6], "RPBE": [-0.16, 0.34, 8.6, 9.3, 9.7], "bonds_at_the_saddle": "Ti–I 3.24 Å, I–Si 3.19 Å", "log10_prefactor": 12.3}, {"step": "TiI3* → TiI2* + I*", "rev-vdW-DF2": [0.55, 0.55, 7.1, 8.0, 8.7], "r²SCAN+rVV10": [0.63, 0.63, 6.4, 7.4, 8.2], "optB88-vdW": [0.56, 0.56, 7.3, 8.3, 8.9], "RPBE": [0.46, 0.46, 8.2, 8.9, 9.4], "bonds_at_the_saddle": "Ti–I 4.61 Å", "log10_prefactor": 12.8}, {"step": "TiI2* → TiI* + I*", "rev-vdW-DF2": [0.98, 0.2, 2.4, 4.0], "r²SCAN+rVV10": [0.88, 1.14, 0.8, 2.9, 4.4], "optB88-vdW": [0.98, 1.18, 0.4, 2.6, 4.1], "RPBE": [0.99, 1.25, -0.4, 1.9, 3.6], "bonds_at_the_saddle": "Ti–I 4.50 Å", "log10_prefactor": 12.9}, {"step": "TiI* → Ti* + I*", "rev-vdW-DF2": [1.01, 1.01, 2.1, 3.8, 5.1], "r²SCAN+rVV10": [1.16, 1.16, 0.8, 2.8, 4.2], "optB88-vdW": [1.04, 1.04, 2.0, 3.8, 5.1], "RPBE": [1.16, 1.16, 0.7, 2.9, 4.4], "bonds_at_the_saddle": "Ti–I 5.02 Å", "log10_prefactor": 12.7}, {"step": "SiI* + I* → SiI2*", "rev-vdW-DF2": [-0.13, 0.01, 12.4, 12.4, 12.4], "r²SCAN+rVV10": [-0.14, 0.03, 12.2, 12.3, 12.3], "optB88-vdW": [-0.12, 0.0, 13.0, 13.0, 12.9], "RPBE": [-0.08, 0.0, 12.9, 12.8, 12.8], "bonds_at_the_saddle": "Si–I 3.41 Å", "log10_prefactor": 12.5}, {"step": "SiI2* + I* → SiI3*", "note": "In DFT further bonds parted beyond its top.", "rev-vdW-DF2": [0.44, 0.48, 7.2, 8.1, 8.7], "r²SCAN+rVV10": [0.47, 0.51, 6.9, 7.8, 8.5], "optB88-vdW": [0.26, 0.3, 9.1, 9.7, 10.1], "RPBE": [0.23, 0.28, 9.3, 9.8, 10.2], "bonds_at_the_saddle": "Si–I 3.28 Å", "log10_prefactor": 12.3}, {"step": "SiI3* + I* → SiI4*, with no saddle by assumption", "note": "Many starts of SiI4* fell apart as they relaxed on the learned potential PET-MAD, so the simulation lets it split and rejoin with no saddle, beside any path that has one. DFT didn't test that.", "reaction_energy_eV": {"rev-vdW-DF2": 0.25, "r²SCAN+rVV10": 0.29, "optB88-vdW": 0.31, "RPBE": 0.51}}, {"step": "SiI4* → SiI4(g)", "rev-vdW-DF2": [2.93, 2.93, -14.2, -9.0, -5.3], "r²SCAN+rVV10": [2.64, 2.64, -11.1, -6.4, -3.1], "optB88-vdW": [2.97, 2.97, -14.7, -9.3, -5.6], "RPBE": [0.8, 0.8, 8.4, 9.7, 10.6], "log10_prefactor": 16.8}, {"step": "Ti* → Ti(s)", "reaction_energy_eV": {"rev-vdW-DF2": -1.12, "r²SCAN+rVV10": -0.99, "optB88-vdW": -1.12, "RPBE": -1.08}}, {"step": "Ti(s) + Si* → TiSi(s)", "reaction_energy_eV": {"rev-vdW-DF2": -1.76, "r²SCAN+rVV10": -1.96, "optB88-vdW": -1.72, "RPBE": -1.75}}]}, {"dose": "SiH3N(CH3)2", "sum": "2 SiH3N(CH3)2(g) → 2 HN(CH3)2(g) + 2 H2(g) + 2 Si*", "steps": [{"step": "SiH3N(CH3)2(g) → SiH3N(CH3)2*", "times": "2", "rev-vdW-DF2": [-1.65, 0.0, 5.0, 4.9, 4.9], "r²SCAN+rVV10": [-1.72, 0.0, 5.0, 4.9, 4.9], "optB88-vdW": [-1.6, 0.0, 5.0, 4.9, 4.9], "RPBE": [-0.42, 0.0, 2.9, 2.3, 2.0]}, {"step": "SiH3N(CH3)2* → SiH2N(CH3)2* + H*", "times": "2", "rev-vdW-DF2": [-0.24, 0.08, 13.0, 13.1, 13.1], "r²SCAN+rVV10": [-0.27, 0.11, 12.7, 12.8, 12.9], "optB88-vdW": [-0.2, 0.09, 12.9, 13.0, 13.1], "RPBE": [-0.18, 0.08, 13.0, 13.0, 13.1], "bonds_at_the_saddle": "Si–H 2.01 Å", "log10_prefactor": 13.8}, {"step": "SiH2N(CH3)2* → SiHN(CH3)2* + H*", "times": "2", "rev-vdW-DF2": [0.09, 0.29, 10.6, 11.1, 11.4], "r²SCAN+rVV10": [0.16, 0.34, 10.2, 10.7, 11.1], "optB88-vdW": [0.11, 0.34, 10.2, 10.7, 11.1], "RPBE": [0.14, 0.31, 10.5, 11.0, 11.3], "bonds_at_the_saddle": "Si–H 1.80 Å", "log10_prefactor": 13.7}, {"step": "SiHN(CH3)2* → SiN(CH3)2* + H*", "times": "2", "rev-vdW-DF2": [0.14, 0.51, 8.4, 9.2, 9.8], "r²SCAN+rVV10": [0.21, 0.61, 7.3, 8.3, 9.1], "optB88-vdW": [0.18, 0.56, 7.8, 8.8, 9.5], "RPBE": [0.26, 0.61, 7.3, 8.4, 9.1], "bonds_at_the_saddle": "Si–H 2.04 Å", "log10_prefactor": 13.7}, {"step": "SiN(CH3)2* → N(CH3)2* + Si*", "times": "2", "rev-vdW-DF2": [0.34, 0.83, 5.2, 6.7, 7.7], "r²SCAN+rVV10": [0.32, 0.96, 3.8, 5.5, 6.7], "optB88-vdW": [0.39, 0.84, 5.0, 6.5, 7.6], "RPBE": [0.3, 0.79, 5.6, 7.0, 8.0], "bonds_at_the_saddle": "N–Si 2.71 Å", "log10_prefactor": 13.9}, {"step": "N(CH3)2* + H* → HN(CH3)2*", "times": "2", "rev-vdW-DF2": [-0.31, 0.8, 6.2, 7.7, 8.7], "r²SCAN+rVV10": [-0.38, 0.83, 5.9, 7.4, 8.5], "optB88-vdW": [-0.35, 0.79, 6.3, 7.8, 8.8], "RPBE": [-0.58, 0.6, 8.4, 9.4, 10.2], "bonds_at_the_saddle": "N–H 1.59 Å", "log10_prefactor": 14.7}, {"step": "HN(CH3)2* → HN(CH3)2(g)", "times": "2", "rev-vdW-DF2": [1.41, 1.41, 3.0, 5.3, 7.0], "r²SCAN+rVV10": [1.5, 1.5, 2.0, 4.6, 6.3], "optB88-vdW": [1.47, 1.47, 2.4, 4.9, 6.6], "RPBE": [0.64, 0.64, 11.2, 12.1, 12.8], "log10_prefactor": 17.8}, {"step": "2 H* → H2*", "times": "2", "rev-vdW-DF2": [0.11, 0.74, 6.3, 7.6, 8.5], "r²SCAN+rVV10": [0.14, 0.79, 5.8, 7.2, 8.2], "optB88-vdW": [0.07, 0.74, 6.3, 7.6, 8.6], "RPBE": [-0.01, 0.69, 6.8, 8.0, 8.9], "bonds_at_the_saddle": "H–H 1.36 Å", "log10_prefactor": 14.1}, {"step": "H2* → H2(g)", "times": "2", "rev-vdW-DF2": [0.38, 0.38, 11.3, 11.9, 12.2], "r²SCAN+rVV10": [0.42, 0.42, 10.9, 11.5, 12.0], "optB88-vdW": [0.36, 0.36, 11.6, 12.1, 12.4], "RPBE": [0.17, 0.17, 13.0, 13.1, 13.1], "log10_prefactor": 15.2}]}]}, "competing_reactions": {"fastest_steps_of_each_reactant_and_ligand": {"TiI4*": [{"step": "TiI4* → TiI3* + I*", "rev-vdW-DF2": [-0.17, 0.02, 12.2, 12.2, 12.3], "r²SCAN+rVV10": [-0.25, 0.02, 12.2, 12.2, 12.3], "optB88-vdW": [-0.19, 0.02, 12.2, 12.2, 12.3], "RPBE": [-0.34, 0.02, 12.2, 12.3, 12.3], "bonds_at_the_saddle": "Ti–I 3.19 Å", "log10_prefactor": 12.4}, {"step": "TiI4* + Si* → TiI3* + SiI*", "values": "as above"}, {"step": "TiI4* + SiH3* → TiI3* + SiH3I*", "rev-vdW-DF2": [-0.06, 0.41, 8.4, 9.2, 9.7], "r²SCAN+rVV10": [-0.15, 0.49, 7.5, 8.5, 9.1], "optB88-vdW": [-0.08, 0.37, 8.8, 9.5, 10.0], "RPBE": [-0.28, 0.57, 6.7, 7.8, 8.5], "bonds_at_the_saddle": "Ti–I 3.19 Å, I–Si 3.49 Å", "log10_prefactor": 12.8}, {"step": "TiI4* → TiI4(g)", "rev-vdW-DF2": [3.12, 3.12, -14.9, -9.2, -5.4], "r²SCAN+rVV10": [3.07, 3.07, -14.3, -8.8, -5.0], "optB88-vdW": [3.03, 3.03, -13.9, -8.4, -4.7], "RPBE": [1.05, 1.05, 7.2, 9.0, 10.2], "log10_prefactor": 18.2}], "SiH3N(CH3)2*": [{"step": "SiH3N(CH3)2* → SiH2N(CH3)2* + H*", "values": "as above"}, {"step": "SiH3N(CH3)2* → N(CH3)2* + SiH3*", "rev-vdW-DF2": [0.11, 0.58, 7.5, 8.5, 9.2], "r²SCAN+rVV10": [0.13, 0.63, 7.0, 8.1, 8.8], "optB88-vdW": [0.16, 0.56, 7.7, 8.6, 9.3], "RPBE": [0.12, 0.58, 7.5, 8.5, 9.2], "bonds_at_the_saddle": "N–Si 2.41 Å", "log10_prefactor": 13.6}, {"step": "SiH3N(CH3)2* → SiH3N(CH3)2(g)", "rev-vdW-DF2": [1.65, 1.65, 1.9, 4.8, 6.9], "r²SCAN+rVV10": [1.72, 1.72, 1.2, 4.2, 6.3], "optB88-vdW": [1.6, 1.6, 2.5, 5.3, 7.2], "RPBE": [0.42, 0.42, 13.0, 13.1, 13.1], "log10_prefactor": 19.3}]}, "the_precursor_alone": {"about": "One dose and purge of the precursor on the clean face at 400 °C, in rev-vdW-DF2's simulation.", "gases_given_off_less_taken_up_per_nm2": {"TiI4(g)": -1.9, "TiI3(g)": 0.73, "I2(g)": 0.0071}, "left_on_each_nm2": {"I*": 1.9, "TiI3*": 1.2, "Si*": 0.32}, "doubt": "For its gases to leave at 400 °C, the model's crowding has to weaken their binding: TiI3's by at least 1.2 eV. On a real face they may stay, or react in another way.", "one_of_its_routes": "TiI4(g) → TiI3* + I*", "steps": [{"step": "TiI4(g) → TiI4*", "values": "as above"}, {"step": "TiI4* → TiI3* + I*", "values": "as above"}]}, "by_thermodynamics": {"about": "Each reactant's most favourable overall reaction by itself or with the film, whatever its rate, among the calculated solids and this network's gases, by rev-vdW-DF2's free energy at 300 °C.", "TiI4": "none", "SiH3N(CH3)2": {"reaction": "7 TiSi(s) + SiH3N(CH3)2(g) → 4 TiSi2(s) + 2 TiC(s) + TiN(s) + 9/2 H2(g)", "electronic energy, and free energy at 200, 300 and 400 °C with each gas at 1 bar, in eV": {"rev-vdW-DF2": [-2.38, -4.92, -5.29, -5.67], "r²SCAN+rVV10": [-2.02, -4.55, -4.92, -5.3], "optB88-vdW": [-2.13, -4.67, -5.04, -5.42], "RPBE": [-0.84, -3.38, -3.75, -4.13]}, "agreement": "The functionals agree on the sign at 300 °C, where they differ by up to 1.54 eV, or 32% of its mean size."}}, "decomposition_in_the_gas": {"method": "Single points in Gaussian bases in our DFT code, on PBE0-D3(BJ) structures, for the single steps that a search with the learned potential OrbMol-v2 found likeliest. Saddles have transition-state theory's rates, and bonds that break without one a ceiling, from rejoining at every collision. The rates are for 10 Pa of the vapour in 100 Pa of N2, and are forward ones alone, so less is lost where the products rejoin. Surfaces, chains and routes of several steps aren't counted, and can be far faster. Against 5 measured rates of silanes' and aluminium alkyls' eliminations at high pressure, the rates were off by a mean factor of 18.1 in ωB97M-V, 19.8 in PBE0-D3(BJ) and 86.0 in r²SCAN-D4. As free-energy barriers, in ωB97M-V, 8 differences between them of over 0.2 eV (0.68 on average) were 29% off, and 100% had the right sign. So ωB97M-V missed our pass mark (tenfold, with differences under 50% off and 85% right in sign). No transition metal's rate was checked, nor the slowing at low pressure. These rates aren't in the simulation.", "TiI4": {"fastest_at_400_°C": "TiI4 → TiI3 + I", "doubts": ["Some of these results are doubtful; see the notes after them."], "log10 of a ceiling on the calculated channels' forward rate per second at 200, 300 and 400 °C": {"ωB97M-V": [-5.8, -2.7, -0.6], "PBE0-D3(BJ)": [-9.5, -5.7, -3.1], "r²SCAN-D4": [-12.3, -7.9, -4.9], "ωB97M(2)": [-12.8, -8.3, -5.2], "CCSD(T)": [-11.4, -7.2, -4.3]}, "notes_on_the_results": {"doubts": ["ωB97M-V's energy of TiI4 → TiI3 + I is 59 kJ/mol below CCSD(T)'s 280 (both electronic), so the main value is unsure."]}}, "SiH3N(CH3)2": {"fastest_at_400_°C": "SiH3N(CH3)2 → SiHN(CH3)2 + H2", "log10 of the calculated channels' forward rate per second at 200, 300 and 400 °C": {"ωB97M-V": [-14.8, -9.8, -6.3], "PBE0-D3(BJ)": [-13.4, -8.7, -5.3], "r²SCAN-D4": [-12.9, -8.3, -4.9], "ωB97M(2)": [-15.8, -10.6, -7.0], "CCSD(T)": [-15.0, -10.0, -6.5]}}}}, "simulated_growth": {"about": "Simulated every 25 °C. Growth is the metal's atoms a nm² in the last cycle, and counts from 0.15. It's unlimited, as in chemical vapour deposition, if it's over 30 or if a dose of the precursor by itself still deposits over a quarter as much after 200 to 1,900 s of it, on the shared steps, which lack any traps or routes that this cycle's add. That deposit may then still be changing, by tenfold or more. What one reactant deposits otherwise is named at about that share, and etching is a net loss of the metal. Such rates assume an endless supply of gas. Self-limited growth needn't be saturated, since the cycle may clear the residues that stop a reactant by itself. A window is where growth is self-limited, the metal's share of the deposit is within 9 at.% of the film's, the precursor doesn't go on depositing with its residues, and no foreign solid is named. One is named only if it's favoured at the end of every dose (in unlimited growth, of the precursor's), among the elements and the incomplete set of compounds, nearly all binary, that were calculated. The face also has to hold over one atom a nm² of each of its foreign elements, even if only in whole ligands, so a solid may be favoured within a window too. Of several, the one that gains most for each of its atoms is named, though another may be more stable. All four functionals put every checked deposition from a halide, a carbonyl or RuO4 too far uphill, by about half of its enthalpy's mean size, so a lack of growth, or etching, may be false even where they agree.", "rev-vdW-DF2": {"outcomes": {"50 to 75 °C": "no growth of TiSi, with solid SiC favoured", "100 to 275 °C": "no growth of TiSi", "300 to 325 °C": "no growth of TiSi, with solid SiC favoured", "350 to 425 °C": "no growth of TiSi, with solid C favoured", "450 °C": "no growth of TiSi, with solid SiC favoured", "475 to 550 °C": "no growth of TiSi, with solid C favoured", "575 to 625 °C": "no growth of TiSi, with solid C favoured; a dose converts or removes nearly all of the main solid within reach, so the amounts may depend on that assumed depth", "650 °C": "etching, with solid C favoured; a dose converts or removes nearly all of the main solid within reach, so the amounts may depend on that assumed depth"}, "°C": [100, 150, 200, 250, 300, 350, 400], "Ti in a cycle": [0, 0, 0, 0, 0, 0, 0], "Si in a cycle": [0, 0, 0, 0, 0, 0, 0.0066], "Ti from the precursor alone": [0, 0, 0, 0, 0, 0, 0], "still_changing_in_the_last_cycle": "425 °C", "at_400_°C_where_the_cycles_give_no_growth": {"left_on_each_nm2": {"Si*": 14, "C2*": 2.8, "TiI3*": 0.54, "I*": 0.35}, "most_limiting_step": "None was confirmed. Making TiI* → Ti* + I* ten times faster both ways raises the growth a few cycles later from 0.0029 to 0.015, the most of 34 tried that pile up no residue, but that gain fades. Over the last 20 of 200 more cycles the mean growth is 1.9e-07 with that haste, and 1.9e-08 without. No other step was followed so long."}}, "r²SCAN+rVV10": {"outcomes": {"50 to 225 °C": "no growth of TiSi", "250 to 300 °C": "no growth of TiSi, with solid SiC favoured", "325 to 375 °C": "no growth of TiSi, with solid C favoured", "400 to 475 °C": "no growth of TiSi, with solid SiC favoured", "500 °C": "no growth of TiSi, with solid SiC favoured; a dose converts or removes nearly all of the main solid within reach, so the amounts may depend on that assumed depth", "525 to 550 °C": "no growth of TiSi, with solid C favoured; a dose converts or removes nearly all of the main solid within reach, so the amounts may depend on that assumed depth", "575 to 650 °C": "etching, with solid C favoured; a dose converts or removes nearly all of the main solid within reach, so the amounts may depend on that assumed depth"}, "°C": [100, 150, 200, 250, 300, 350, 400], "Ti in a cycle": [0, 0, 0, 0, 0, 0, 0], "Si in a cycle": [0, 0, 0, 0, 0, 0, 0], "Ti from the precursor alone": [0, 0, 0, 0, 0, -0.0055, -0.042], "at_400_°C_where_the_cycles_give_no_growth": {"left_on_each_nm2": {"Si*": 14, "C2*": 3.6, "I*": 0.53}}}, "optB88-vdW": {"outcomes": {"50 to 275 °C": "no growth of TiSi", "300 to 475 °C": "no growth of TiSi, with solid SiC favoured", "500 to 550 °C": "no growth of TiSi, with solid C favoured; a dose converts or removes nearly all of the main solid within reach, so the amounts may depend on that assumed depth", "575 to 650 °C": "etching, with solid C favoured; a dose converts or removes nearly all of the main solid within reach, so the amounts may depend on that assumed depth"}, "°C": [100, 150, 200, 250, 300, 350, 400], "Ti in a cycle": [0, 0, 0, 0, 0, 0, 0.0076], "Si in a cycle": [0, 0, 0, 0, 0, 0, 0.015], "Ti from the precursor alone": [0, 0, 0, 0, 0, 0, -0.0053], "still_changing_in_the_last_cycle": "450 °C", "at_400_°C_where_the_cycles_give_no_growth": {"left_on_each_nm2": {"Si*": 14, "C2*": 1.7, "TiI3*": 1.1, "I*": 0.38}, "most_limiting_step": "TiI* → Ti* + I*, in the dose and purge of SiH3N(CH3)2. Its barrier on the bare face is 1.04 eV. Made ten times faster both ways, it raises the growth a few cycles later from 0.0075 to 0.035, the most of 33 tried that pile up no residue. Over the last 20 of 200 more cycles the mean growth is 0.015 with that haste, and 0.0052 without. It makes a bare adatom, which real growth may not need."}}, "RPBE": {"outcomes": {"50 to 375 °C": "no growth of TiSi", "400 °C": "no growth of TiSi; a dose converts or removes nearly all of the main solid within reach, so the amounts may depend on that assumed depth", "425 to 650 °C": "etching; a dose converts or removes nearly all of the main solid within reach, so the amounts may depend on that assumed depth"}, "°C": [100, 150, 200, 250, 300, 350, 400], "Ti in a cycle": [0, 0, 0, 0, 0, 0, 0], "Si in a cycle": [0, 0, 0, 0, 0, 0, 0], "Ti from the precursor alone": [0, 0, 0, 0, -0.0096, -0.053, "etches all within reach"], "at_400_°C_where_the_cycles_give_no_growth": {"left_on_each_nm2": {"Si*": 14}}}, "rev-vdW-DF2, if every adsorbate crowds every other": {"50 to 500 °C": "no growth of TiSi", "525 to 550 °C": "self-limited growth, off the film's composition", "575 °C": "self-limited growth, off the film's composition; a dose converts or removes nearly all of the main solid within reach, so the amounts may depend on that assumed depth", "600 to 650 °C": "etching; a dose converts or removes nearly all of the main solid within reach, so the amounts may depend on that assumed depth"}, "rev-vdW-DF2, if a metal atom can join or leave the film with one halogen, as at a kink": {"50 to 75 °C": "no growth of TiSi, with solid SiC favoured", "100 to 225 °C": "no growth of TiSi", "250 °C": "no growth of TiSi, with solid SiC favoured", "275 to 450 °C": "no growth of TiSi, with solid C favoured", "475 to 550 °C": "self-limited growth, off the film's composition, with solid C favoured", "575 to 650 °C": "etching, with solid C favoured; a dose converts or removes nearly all of the main solid within reach, so the amounts may depend on that assumed depth"}}, "one_simulated_cycle": {"about": "Cycle 100 of rev-vdW-DF2's simulation at 400 °C, on each nm². Only the largest amounts are given.", "doses": [{"dose": "TiI4", "gases_given_off_less_taken_up": {"TiI3(g)": 0.67, "TiI4(g)": -0.66, "SiI2(g)": 0.24, "SiI4(g)": 0.035, "I2(g)": 0.0083}, "left_after_its_purge": {"Si*": 14, "C2*": 2.8, "TiI3*": 0.55, "I*": 0.36}, "change_in_solids": {"TiSi2(s)": -0.2, "TiSi(s)": 0.13}}, {"dose": "SiH3N(CH3)2", "gases_given_off_less_taken_up": {"H2(g)": 0.64, "SiH3N(CH3)2(g)": -0.29, "CH3NCH2(g)": 0.21, "HCN(g)": 0.048, "HN(CH3)2(g)": 0.028, "HI(g)": 0.013}, "left_after_its_purge": {"Si*": 14, "C2*": 2.8, "TiI3*": 0.54, "I*": 0.35}, "change_in_solids": {"TiSi2(s)": 0.2, "TiSi(s)": -0.13}}], "atoms_still_piling_up_in_each_cycle": {"C": 0.045}}, "simulated_window_up_to_400_°C": {"rev-vdW-DF2": "none", "r²SCAN+rVV10": "none", "optB88-vdW": "none", "RPBE": "none", "agreement": "No functional has one.", "rev-vdW-DF2, if every adsorbate crowds every other": "none", "rev-vdW-DF2, if a metal atom can join or leave the film with one halogen, as at a kink": "none"}}